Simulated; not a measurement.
{"formula": "Sc4HfZr3", "space_group": "C2/m", "property": "magnetic ground state among collinear orders", "method": {"name": "r²SCAN", "program": "dft", "known_error": "On metals with no moment on V to Ni or in an f shell in our tests, it told rightly whether a magnet has a net moment or is an antiferromagnet in 4 of 7, gave moments to 7 of 18 that have no magnetic order, and made weak magnets' moments several times too large. Its competing phases and elements may have used any of our builds. Put on one zero, their energies agreed within 0.13 meV per atom in nine of ten, but about one magnetic run in fifty ended in another state."}, "notes": ["The moments are spins alone, and a site's is that within a sphere whose radius is about 0.4 of its atom's shortest bond.", "A label such as Sc1 counts that element's sites, in the structure's order.", "The values with spin–orbit coupling rest on a further run, with no atom moved and the spins started along c. All the others leave it out.", "The polarisation is averaged over about 0.1 eV."], "caution": "Some of these results are doubtful; see the notes after them.", "structure": {"cell": {"a": 21.594, "b": 3.236, "c": 5.611, "beta": 105.07}, "sites": [["Sc", "4i", 0.1251, 0, 0.4579], ["Sc", "4i", 0.376, 0, 0.0426], ["Hf", "2a", 0, 0, 0], ["Zr", "2d", 0, 0.5, 0.5], ["Zr", "4i", 0.2493, 0, 0.249]], "relaxed_in": "r²SCAN", "starting_structure": "a calculated one from the Alexandria database"}, "values": {"magnetic_order": "ferromagnetic", "kind_of_order_is_decided_in_this_method": false, "net_moment_μB_per_formula_unit": 1.12, "magnetisation_T": 0.069, "site_moments_μB": {"Sc1": 0.11, "Sc2": 0.1, "Hf": 0.1, "Zr1": 0.04, "Zr2": 0.06}, "spin_polarisation_at_fermi_level_percent": 5, "with_spin_orbit": {"net_spin_moment_μB_per_formula_unit": 0.7}, "without_it_on_the_same_k_points": {"net_spin_moment_μB_per_formula_unit": 0.81}, "list_of_orders": [{"order": "parallel spins", "energy_meV_per_magnetic_atom": 0}, {"order": "no moments", "energy_meV_per_magnetic_atom": 1.0}]}, "ground_state": {"method": "r²SCAN", "program": "dft", "energy_above_hull_meV_per_atom": 69}, "notes_on_the_results": {"notes": ["By their coarse meshes of k-points, the list's energies can be several meV off.", "Another structure of this formula, one from Alexandria in space group Pmn2_1, lies 47 meV per atom below the crystal.", "The magnetic order is undecided, since the lowest states are too close to rank with confidence. One of them has no moments, and the values are for another. DFT often gives a metal weak moments that the real one lacks, so this one's may not be real.", "This is the lowest state found from 11 collinear starts. The list's distances and energies, per magnetic atom, are from rougher runs with fewer k-points, on the structure relaxed from parallel spins. With the two compared states relaxed and with the full k-points, the best other state lies 1.0 meV per magnetic atom higher. The atoms that count as magnetic here are all of the Sc, all of the Hf and 2/3 of the Zr.", "Its states at the Fermi level have no value with spin–orbit coupling, since the ground state and the further runs with it and without it don't all have the same net moment, which may or may not be the coupling's doing."]}}